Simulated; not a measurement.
{"material": "amorphous Zr₆₃N₃₇", "nominal_atomic_percent": {"N": 37.0, "Zr": 63.0}, "how_its_cells_were_made": "The learned potential PET-MAD-S 1.6 cooled 6 melts of about 100 atoms (starting temperature 3500 to 4100 K) at 240 to 760 K/ps, with its pressure corrected to DFT's, to 45% of their starting temperature, and then to 300 K in a few ps. VASP, in r²SCAN at one k-point, without spin, then relaxed each glass's atoms and volume at 0 K. Springs keep nitrogen atoms from pairing while a cell is hot, so a real melt might lose that nitrogen as gas. So fast a quench leaves more disorder than a real glass has, and the composition may really crystallise or unmix.", "remarks": ["Some of these results are doubtful; see the notes after them."], "cells": 5, "density": {"method": "The volume that VASP's r²SCAN gave after the learned potential's quench.", "known_error": "Against 31 measured amorphous metals it was 3% high on average, and its root-mean-square error in a change was 9%.", "g_per_cm3": 6.5}, "resistivity": {"method": "Calculated by the Kubo–Greenwood formula, in r²SCAN without spin, by our plane-wave PAW DFT code, at 500 eV on a shifted 3×3×3 mesh. The formula's delta function is broadened to a half-width of 0.1 eV at 1/e of its height. The cells' conductivities are averaged over the axes and then over the cells. The structure is VASP's relaxed one, with no thermal motion, so the temperature enters only by the Fermi function. Spin–orbit coupling, localisation beyond the cell, and a real sample's impurities, voids and surfaces are left out.", "known_error": "It narrowly missed our bar on 93 measured amorphous metals with under 40% of Mn, Fe and Co. It was about 10% low on average, and the root-mean-square error of the logarithm was 26% (32% among films), against 53% for one constant. By a split made afterwards, the 71 that are based on transition metals give 21% against 28%, with 83% of clearly different pairs in the right order, where our bar is 85%. All ten that measure over 300 µΩ cm came out at 0.4 to 0.7 of that. Only one of the 93 held nitrogen, and none was a boride or phosphide of an early transition metal.", "numerical_tests": "In tests on other cells, a 4×4×4 mesh moved seven resistivities by −2 to +7%. In PBEsol, 200 atoms moved three glasses' by about 1%, and raised a better conductor's by 19%. Our own sum on VASP's matrix elements agreed within 3% in three cells, in r²SCAN and PBEsol.", "cautions": ["Some of these results are doubtful; see the notes after them."], "at_300_k_microohm_cm": 267.0, "its_standard_error_over_the_cells": 6.0, "by_cell_microohm_cm": {"1": 278.0, "2": 271.0, "3": 251.0, "4": 282.0, "5": 255.0}, "at_other_broadenings_microohm_cm": {"0.05 eV": 286.0, "0.2 eV": 260.0, "0.4 eV": 246.0}, "notes_on_the_results": {"cautions": ["In cell 5, Bragg reflections are stronger than in most of our glasses, and such partial order can lower the resistivity.", "In cells 2 and 4, the program found no broadening at which the conductivity is level at 300 K.", "The ten checked alloys that were calculated at over 200 µΩ cm came out at 0.5 to 1.4 of their measured values, and mostly too low."]}}, "thermal_conductivity": {"method": "The electrons' part is from the same Kubo–Greenwood sums, in r²SCAN without spin, by our plane-wave PAW DFT code. The vibrations' part is by the harmonic theory of Allen and Feldman, in r²SCAN without spin, by our plane-wave PAW DFT code. That relaxed the atoms of cells 1 and 2 again, and found the force constants by perturbation theory, at 500 eV and Γ with the levels smeared by 0.2 eV. They were interpolated to 4×4×4 wavevectors, and the theory's delta function was given a standard deviation of 0.72 to 0.75 meV. The structure is frozen at every temperature. Anharmonicity and the long free paths of sound waves are left out.", "known_error": "It failed our check on 17 totals from laboratories, with a root-mean-square error of the logarithm of 44%, against 42% for a guess from one resistivity for all. Without one paper's three Fe–Sn films, whose values are indirect, those are 27 and 39%. By a split made afterwards, the seven non-magnetic ones, all bulk glasses of Zr or Pd, give 9 and 15%, but are too few to judge by. The electrons' part has the resistivity's error. In five non-magnetic glasses the vibrations' part was 0.4 to 0.8 of what the measured total leaves after the Wiedemann–Franz law. Only room temperature was compared.", "total_at_300_k_w_per_m_k": 3.35, "electrons_part_at_300_k_w_per_m_k": 2.74, "their_lorenz_number_v2_per_k2": 2.44e-08, "vibrations_part_at_300_k_w_per_m_k": 0.6, "total_by_temperature_w_per_m_k": {"100 K": 1.35, "150 K": 1.89, "200 K": 2.39, "250 K": 2.87, "300 K": 3.35, "400 K": 4.3, "500 K": 5.26, "600 K": 6.24}}, "thermopower": {"method": "The same Kubo–Greenwood sums, in r²SCAN without spin, by our plane-wave PAW DFT code.", "known_error": "It isn't converged in the mesh or the broadening, and halving or doubling that flipped its sign in about a third of 270 alloys. In three papers' nine glasses, eight of them based on Ca or Ga, its sign was right, and its root-mean-square error was 4 µV/K, against 6 for guessing zero. It didn't follow their changes with composition.", "at_300_k_microvolt_per_k": 0.3, "its_standard_error_over_the_cells": 0.8, "at_other_broadenings_microvolt_per_k": {"0.05 eV": -1.0, "0.2 eV": 1.2}}, "density_of_states": {"method": "Our sums over the same levels, in r²SCAN without spin, by our plane-wave PAW DFT code, each broadened by exp(−x²/s²) with s = 0.15 eV, and counting both spins.", "known_error": "It wasn't checked against measurements. A measured Sommerfeld coefficient is larger than the bare one, by the electrons' coupling to vibrations and spins.", "at_the_fermi_level_per_ev_and_atom": 0.5, "bare_sommerfeld_coefficient_mj_per_k2_and_mole_of_atoms": 1.2, "by_depth_below_the_fermi_level_per_ev_and_atom": {"0.5 eV": 0.63, "1 eV": 0.71, "1.5 eV": 0.65, "2 eV": 0.38, "2.5 eV": 0.15, "3 eV": 0.1, "3.5 eV": 0.41, "4 eV": 0.77, "4.5 eV": 0.95, "5 eV": 0.9, "5.5 eV": 0.73, "6 eV": 0.52, "6.5 eV": 0.08, "7 eV": 0.0, "7.5 eV": 0.0, "8 eV": 0.0}}, "thermodynamics": {"method": "Our harmonic sums over the modes of cells 1 and 2, in r²SCAN without spin, by our plane-wave PAW DFT code, at constant volume and with no part for electrons or spins.", "known_error": "They weren't checked against measurements. They leave out anharmonicity, expansion, the glass transition and the configurational entropy.", "heat_capacity_j_per_g_k": {"100 K": 0.17, "150 K": 0.24, "200 K": 0.286, "250 K": 0.316, "300 K": 0.336, "400 K": 0.36, "500 K": 0.373, "600 K": 0.38}, "vibrational_entropy_at_300_k_j_per_k_and_mole_of_atoms": 24.5, "zero_point_energy_mev_per_atom": 51.1}, "notes_on_the_results": {"remarks": ["5 of the 6 melts showed Bragg peaks at first, and ended amorphous only when cooled again, faster.", "1 of the 6 melts ended with crystallites or stacked layers, and is left out."]}, "run_times": ["r²SCAN ground state and Kubo–Greenwood sums in our DFT code, 5 runs (98 to 102 atoms): 170 to 180 s each on 16 vCPUs (AMD EPYC).", "r²SCAN relaxation, perturbation theory and Allen–Feldman sums in our DFT code, 2 runs (98 to 102 atoms): 572 to 645 s each on 16 vCPUs (AMD EPYC)."]}